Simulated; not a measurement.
{"formula": "Na2B4O7", "space_group": "P-1", "property": "relaxed structure and ground state", "method": {"name": "AM05", "program": "VASP 6.6.1", "in_general": "The crystal is relaxed with density functional theory in VASP, a plane-wave PAW code, using AM05, a GGA functional, with spin. DFT starts from a learned potential's guess (PET-MAD or PET-OMat) where that lies near the starting structure, and from the starting structure too where the guess goes far. A few collinear magnetic orders are tried wherever a moment survives, and the relaxation keeps the starting symmetry unless such an order lowers it. All this is at 0 K, for perfectly ordered crystals, without zero-point energy, spin–orbit coupling, a Hubbard U or long-range dispersion forces. VASP gives the energies, forces and stresses, and our own optimiser moves the atoms and the cell, with the stress corrected for the finite cutoff."}, "values": {"volume_Å3_per_atom": 11.76, "density_g_per_cm3": 2.18, "band_gap_eV": 4.79, "least_direct_gap_eV": 4.85, "magnetic_order": "none"}, "structure": {"cell": {"a": 6.601, "b": 8.756, "c": 10.633, "alpha": 93.36, "beta": 94.21, "gamma": 90.92}, "sites": [["Na", "2i", 0.0198, 0.0433, 0.2708], ["Na", "2i", 0.0631, 0.5831, 0.6434], ["Na", "2i", 0.3268, 0.1572, 0.4811], ["Na", "2i", 0.3899, 0.3562, 0.8894], ["B", "2i", 0.1046, 0.311, 0.0772], ["B", "2i", 0.1549, 0.7551, 0.0893], ["B", "2i", 0.1652, 0.7774, 0.47], ["B", "2i", 0.255, 0.739, 0.8692], ["B", "2i", 0.3351, 0.5614, 0.3578], ["B", "2i", 0.3754, 0.821, 0.297], ["B", "2i", 0.4248, 0.3247, 0.2262], ["B", "2i", 0.452, 0.9415, 0.7762], ["O", "2i", 0.0222, 0.8167, 0.5444], ["O", "2i", 0.0345, 0.7044, 0.8362], ["O", "2i", 0.0488, 0.2816, 0.9485], ["O", "2i", 0.1893, 0.8173, 0.2096], ["O", "2i", 0.1876, 0.6157, 0.4367], ["O", "2i", 0.2876, 0.8987, 0.8375], ["O", "2i", 0.3018, 0.7294, 0.0078], ["O", "2i", 0.3011, 0.353, 0.1072], ["O", "2i", 0.3071, 0.8755, 0.4218], ["O", "2i", 0.3442, 0.4077, 0.3371], ["O", "2i", 0.3671, 0.6329, 0.7927], ["O", "2i", 0.3998, 0.1599, 0.2546], ["O", "2i", 0.4568, 0.0895, 0.7404], ["O", "2i", 0.4544, 0.6638, 0.3037]], "relaxed_in": "AM05", "starting_structure": "a measured one from the Crystallography Open Database", "before_relaxation": {"space_group": "P-1", "cell": {"a": 6.549, "b": 8.626, "c": 10.491, "alpha": 93.25, "beta": 94.87, "gamma": 90.84}, "sites": [["Na", "2i", 0.0229, 0.0362, 0.2725], ["Na", "2i", 0.0608, 0.5781, 0.6437], ["Na", "2i", 0.3247, 0.1606, 0.4823], ["Na", "2i", 0.3898, 0.367, 0.8875], ["B", "2i", 0.1079, 0.3192, 0.0778], ["B", "2i", 0.1555, 0.7444, 0.0909], ["B", "2i", 0.1715, 0.7778, 0.4741], ["B", "2i", 0.2507, 0.7399, 0.8685], ["B", "2i", 0.3445, 0.556, 0.3666], ["B", "2i", 0.3817, 0.8155, 0.2994], ["B", "2i", 0.4291, 0.3227, 0.2288], ["B", "2i", 0.4489, 0.9466, 0.7797], ["O", "2i", 0.0253, 0.8189, 0.5449], ["O", "2i", 0.0281, 0.7053, 0.8351], ["O", "2i", 0.049, 0.2966, 0.9473], ["O", "2i", 0.1913, 0.8067, 0.2124], ["O", "2i", 0.1965, 0.6127, 0.4443], ["O", "2i", 0.284, 0.9026, 0.8408], ["O", "2i", 0.3016, 0.7226, 0.008], ["O", "2i", 0.3049, 0.3636, 0.1101], ["O", "2i", 0.3144, 0.8756, 0.4243], ["O", "2i", 0.3513, 0.4007, 0.345], ["O", "2i", 0.3607, 0.6348, 0.7879], ["O", "2i", 0.4005, 0.1544, 0.2497], ["O", "2i", 0.4516, 0.096, 0.7425], ["O", "2i", 0.4653, 0.6584, 0.3116]]}}, "measured": ["Measured at 298 K: a = 6.549 Å, b = 8.626 Å, c = 10.491 Å, α = 93.25°, β = 94.87° and γ = 90.84° (Nishiyasu and Kyono, Journal of Mineralogical and Petrological Sciences, 2023; COD 1570775). The relaxed volume is 3.8% larger. In the measured cell, the relaxed fractional coordinates put every atom within 0.14 Å of its measured place."], "notes_on_the_results": {"notes": ["Relaxed Na₂B₄O₇: space group P-1, 52 atoms in the primitive cell, 11.76 Å³ per atom, 2.18 g/cm³", "Neighbours: Na1 and Na4 have 6 O at 2.29 to 2.87 Å [1 more O at 3.23 to 3.33 Å]. Na2 has 6 O at 2.27 to 2.71 Å. Na3 has 7 O at 2.32 to 2.97 Å [1 more O at 3.50 Å]. B1, B2, B3, B5 and B8 have 3 O at 1.31 to 1.45 Å. B4, B6 and B7 have 4 O at 1.44 to 1.50 Å. O1 has 1 B at 1.31 Å and 3 Na (1 at 2.29, 1 at 2.32 and 1 at 2.36 Å). O2 has 2 B at 1.36 and 1.49 Å (124° apart) and 2 Na at 2.27 and 2.56 Å. O3, O4, O6, O7 and O8 have 2 B at 1.35 to 1.49 Å (119 to 130° apart) and 1 Na at 2.34 to 2.47 Å. O5, O11 and O12 have 2 B at 1.38 to 1.50 Å (117 to 122° apart) and 2 Na at 2.43 to 2.71 Å. O9 has 2 B at 1.41 and 1.49 Å (114° apart) and 3 Na (1 at 2.51, 1 at 2.58 and 1 at 2.87 Å). O10 and O13 have 2 B at 1.35 to 1.49 Å (126 to 130° apart) and 2 Na at 2.71 to 2.92 Å. O14 has 2 B at 1.36 and 1.48 Å (116° apart) and 2 Na at 2.36 and 2.97 Å. The shortest Na–B distance is 2.69 Å and Na–Na 3.02 Å.", "Elemental O couldn't be calculated in AM05, so there is no formation energy.", "Magnetism: no moments survive from a start with parallel spins.", "Band gap (AM05): 4.79 eV, indirect, from the zone-boundary point k = (0, 0.5, −0.5) to Γ. The least direct gap is 4.85 eV, at Γ. Here k is in the reciprocal axes of the conventional cell."]}, "run_times": {"this_calculation": ["The learned potential PET-MAD, first guess at the structure, which DFT may not use (52 atoms): 20 s on 4 vCPUs (Intel Xeon).", "VASP, AM05 single point, 2 runs (52 atoms): 4.3 min (40 k-points) and 51 min (12 k-points, spin-polarised, light settings) on 32 vCPUs (AMD EPYC).", "The learned potential PET-OMat, finite-difference Hessian to precondition DFT's relaxation (52 atoms): 40 s on 4 vCPUs (AMD EPYC).", "VASP, AM05 relaxation (52 atoms, 12 k-points, 7 steps): 52 min on 32 vCPUs (AMD EPYC).", "VASP, AM05 single point with band energies (52 atoms, 18 k-points, bands at 123 k-points): 12 min on 32 vCPUs (AMD EPYC).", "Together these used 64 vCPU-hours."]}}